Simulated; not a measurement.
{"formula": "Rb3BiO3", "space_group": "P2_13", "property": "electric field gradients and quadrupole couplings", "method": {"name": "r²SCAN", "program": "dft", "known_error": "In our tests on 74 crystals, 83 quadrupole couplings of various elements lay typically 10% from the measured ones, and within 25% four times in five, though small ones can be far off."}, "notes": ["The gradients are for atoms at rest. Vzz is the tensor's principal value of largest size. A coupling is the size of eQVzz/h, for the isotope's tabulated quadrupole moment Q (Stone, IAEA, INDC(NDS)-0833, 2021, and for Bi arXiv:2503.19488). A site's number counts its element's sites in the structure's order. The gradients are calculated with harder PAW data than usual, which can change the gradients at elements other than Bi by about a tenth.", "Spin–orbit coupling is left out, which can move the gradients at and beside Bi. In our tests it moved some heavy elements' by next to nothing, and Bi's in Bi₂Se₃ by over half."], "caution": "The crystal's structure or ground state is in some doubt; see the notes after the results.", "structure": {"cell": {"a": 8.784}, "sites": [["Rb", "4a", 0.0238, 0.0238, 0.0238], ["Rb", "4a", 0.2856, 0.2856, 0.2856], ["Rb", "4a", 0.7906, 0.7906, 0.7906], ["Bi", "4a", 0.5161, 0.5161, 0.5161], ["O", "12b", 0.0042, 0.214, 0.4405]], "relaxed_in": "r²SCAN", "starting_structure": "a calculated one from the Materials Project"}, "values": {"sites": {"Rb1": {"Vzz_1e21_V_per_m2": 0.82, "asymmetry": 0.0, "isotope": "87Rb", "quadrupole_coupling_size_MHz": 2.63, "highest_NQR_line_MHz": 1.32}, "Rb2": {"Vzz_1e21_V_per_m2": 0.62, "asymmetry": 0.0, "isotope": "87Rb", "quadrupole_coupling_size_MHz": 1.99, "highest_NQR_line_MHz": 0.994}, "Rb3": {"Vzz_1e21_V_per_m2": 4.35, "asymmetry": 0.0, "isotope": "87Rb", "quadrupole_coupling_size_MHz": 14.0, "highest_NQR_line_MHz": 7.01}, "Bi": {"Vzz_1e21_V_per_m2": -47.1, "asymmetry": 0.0, "Vzz_axis": "along ⟨111⟩", "isotope": "209Bi", "quadrupole_coupling_size_MHz": 481, "highest_NQR_line_MHz": 80.1}, "O": {"Vzz_1e21_V_per_m2": 8.56, "asymmetry": 0.14, "isotope": "17O", "quadrupole_coupling_size_MHz": 5.3, "highest_NQR_line_MHz": 1.58}}}, "ground_state": {"method": "r²SCAN", "program": "dft", "energy_above_hull_meV_per_atom": 0, "magnetic_order": "none"}, "notes_on_the_results": {"notes": ["Among the atoms of Bi, Vzz lies along 4 different directions.", "By Löwdin's projections, Bi's p orbital along the axis of Vzz holds 0.93 electrons, and the two across it 0.63 each on average. These counts move charge from anions to cations, so they compare only between sites with like neighbours, and to about 0.03 electron. In our tests such counts followed large changes of a gradient, but not always those of about 10%.", "The remaining notes are on the crystal's structure and ground state.", "Learned potentials relaxed some other structures of this formula and put them higher, and DFT didn't calculate them, so one may still be lower.", "Without spin–orbit coupling, a wide gap in r²SCAN of an oxide of Bi is typically within about 10% of the measured edge of absorption."]}, "run_times": {"this_property": ["r²SCAN single point with electric field gradients (28 atoms, 54 k-points, 800 eV cutoff): 2.1 min on 4 vCPUs (AMD EPYC).", "r²SCAN single point (28 atoms, 54 k-points): 48 s on 4 vCPUs (AMD EPYC).", "Together these used 12 vCPU-minutes."]}}